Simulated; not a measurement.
{"formula": "Ca4ZnIn3", "space_group": "P4/mmm", "property": "Bader charges", "method": {"name": "r²SCAN, with Bader's analysis of the density", "program": "our DFT code", "known_error": "In our tests on over 100 crystals, our DFT code's and VASP's mean charges of an element differed by 0.01 e in the median, and by about 0.3 e at most, in perchlorates, where our DFT code's match a calculation with all the electrons."}, "notes": ["A Bader charge is not an oxidation state: in a salt it's usually smaller, and in an alloy it also counts how the atoms share the space.", "Our own script averages the atoms' charges, and gives any maximum of the density on a bond between two like atoms of a non-metal or metalloid to those atoms.", "Electrons between the atoms, as in an electride, count as an atom's unless the density has a maximum there."], "structure": {"cell": {"a": 3.74, "c": 15.622}, "sites": [["Ca", "2g", 0, 0, 0.115], ["Ca", "2g", 0, 0, 0.373], ["Zn", "1c", 0.5, 0.5, 0], ["In", "1d", 0.5, 0.5, 0.5], ["In", "2h", 0.5, 0.5, 0.2438]], "relaxed_in": "r²SCAN", "starting_structure": "a calculated one from the Alexandria database"}, "values": {"mean_charges_e": {"Ca": 1.3, "Zn": -1.28, "In": -1.31}, "mean_basin_volumes_Å3": {"Ca": 15.6, "Zn": 34.4, "In": 40.6}}, "ground_state": {"method": "r²SCAN", "program": "our DFT code", "energy_above_hull_meV_per_atom": 21, "magnetic_order": "none"}, "repeats": [{"of": "Bader's analysis", "report": ["The program critic2 divided VASP's r²SCAN density of our DFT code's structure among the atoms by Bader's method.", "Bader charges, in e, as each element's mean: Ca +1.29, Zn −1.28 and In −1.30."]}], "run_times": {"this_property": ["Our DFT code, r²SCAN single point with Bader charges (8 atoms, 392 k-points): 19 s on 4 vCPUs (AMD EPYC)."]}}